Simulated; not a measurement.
{"material": "Im-3m Ta(110) on Pm-3m TmTl(110)", "family": "joints between two conductors", "design": {"substrate": "TmTl", "film": "Ta", "fit": 1}, "method": "One abrupt interface between two stoichiometric slabs in vacuum, at 0 K, with the film strained to the substrate. Indices are on the axes of each space group's standard setting. Each crystal was relaxed beforehand in r²SCAN+rVV10 in VASP. The learned potential PET-MAD ranked its faces and endings, and with D3 chose the arrangement, and but for magnetic metals and some other magnets set the film's thinning and inner displacements and each slab's far face, which DFT holds as they are. r²SCAN+rVV10 in our DFT code (PAW, 480 eV, dipole correction) relaxed up to 6 Å on each side of the interface, and the same atoms of each slab alone, for up to three pairs of endings. The values are those of the pair with the highest work of separation less the cost of its two cuts, which is the potential's less what the bare slabs gain in DFT.", "check_against_measurements": {"summary": "The works were compared with published values for 30 pairs. The 6 pairs of solid elements, whose values rest on estimated surface energies, were 0.27 J/m² off (root mean square), but the 24 of a metal on a carbide, nitride or boride, mostly measured as liquid drops and then raised by 28% (the median by which the solid metals' calculated surface energies exceed their liquids' measured surface tensions), were 1.3 J/m² too high on average, and their differences hardly beat predicting none (1.15 against 1.26 J/m²). The work functions of 41 faces, nearly all of elements, were 0.31 eV off, and 0.11 eV too low on average. Works between other compounds, and the distance, are unchecked. About a fifth of the library was added after this comparison: most of its magnets, ordered alloys and semimetals, every crystal of over 24 atoms, and those with Pr, Nd or a noble gas.", "properties": {"work of separation": {"bar": "missed, with an error in a change of 1.18 J/m², against a bar of 0.45 and 1.44 for predicting no change", "least_change_taken_as_resolved": "1.45 J/m²"}, "contact potential": {"bar": "missed, with an error in a change of 0.41 eV, against a bar of 0.30 and 0.82 for predicting no change", "least_change_taken_as_resolved": "0.45 eV"}}}, "known_limit": "Where our DFT code holds a lanthanide's 4f shell in the core, it uses pslibrary's PAW files with an added f projector. That projector was set by agreement with VASP, so a repeat in VASP isn't wholly independent.", "warnings": ["The 4f electrons of Tm are held in the core, as for a trivalent atom, by pslibrary's PAW files with an added f projector that was set by agreement with VASP.", "Nothing tests whether the two crystals would react, or whether this interface could be grown. Other faces, endings or oxygen contents can give very different values."], "substrate": {"formula": "TmTl", "space_group": "Pm-3m", "lattice_lengths_A": [3.707, 3.707, 3.707], "face": "(110)", "cells_in_the_ending": 1, "outer_planes_before_relaxing": "TmTl, TmTl at 2.6 Å", "bare_work_function_eV": 3.87}, "film": {"formula": "Ta", "space_group": "Im-3m", "lattice_lengths_A": [3.294, 3.294, 3.294], "face": "(110)", "cells_in_the_ending": 1, "outer_planes_before_relaxing": "Ta, Ta at 2.3 Å", "note": "The lattice lengths are the unstrained crystal's, and the bare levels the strained film's.", "bare_work_function_eV": 5.03}, "fit": "8 cells of Ta(110) on 3 of TmTl(110), with [001] along [1-11], in 58.3 Å² and 70 atoms; the film is strained by −2.5% and −2.5% in the plane and +2.8% along its normal", "values": {"work_of_separation_J_per_m2": 2.99, "shortest_distance_across_A": 2.97, "contact_potential_eV": 1.15}, "standard_errors": {}, "definitions": {"work_of_separation_J_per_m2": "The energy to part the interface into two relaxed slabs, with the film still strained.", "shortest_distance_across_A": "The shortest distance between an atom of the substrate and one of the film.", "contact_potential_eV": "The film's work function less the substrate's, on the bare faces that join."}, "search": ["the learned potential PET-MAD, with D3's dispersion, relaxed 32 placings, and has a work of separation of 3.03 J/m² for this one", "TmTl ends, before relaxing and in one cell of its face, in TmTl, TmTl at 2.6 Å", "the potential has no spin, and was given Y in place of Tm"], "other_endings": [], "bonding": "shortest distance across 2.97 Å (Ta–Tl, the film's atom first); contacts within 1.17 times their covalent radii and 0.7 Å of both atoms' shortest: Ta–Tl 17.1 per nm² at 2.97–3.41 Å, Ta–Tm 17.1 per nm² at 3.10–3.55 Å", "structure": {"cell_A": [[3.707, 5.243, 0.0], [-7.415, 5.243, 0.0], [0.0, 0.0, 38.4]], "symbols": "Tm Tl Tm Tl Tm Tl Tm Tl Tm Tl Tm Tl Tm Tl Tm Tl Tm Tl Tm Tl Tm Tl Tm Tl Tm Tl Tm Tl Tm Tl Ta Ta Ta Ta Ta Ta Ta Ta Ta Ta Ta Ta Ta Ta Ta Ta Ta Ta Ta Ta Ta Ta Ta Ta Ta Ta Ta Ta Ta Ta Ta Ta Ta Ta Ta Ta Ta Ta Ta Ta", "substrate_atoms": 30, "positions_from_the_learned_potential_A": [[-3.72, 5.25, 7.77], [-1.86, 7.87, 7.67], [-3.71, 7.87, 10.5], [-1.86, 5.25, 10.48], [-3.71, 5.24, 13.18], [-1.85, 7.86, 13.18], [-3.71, 7.57, 15.87], [-1.81, 4.93, 15.79], [-3.56, 5.12, 18.53], [-1.53, 7.62, 18.76], [-0.01, 0.01, 7.77], [1.85, 2.63, 7.67], [-0.0, 2.63, 10.5], [-5.56, 5.25, 10.48], [0.0, 0.0, 13.18], [1.85, 2.62, 13.18], [0.0, 2.3, 15.99], [-5.56, 4.94, 15.82], [-3.82, 9.82, 18.52], [-5.84, 7.32, 18.76], [-0.01, 5.25, 7.77], [-1.86, 2.63, 7.67], [-3.71, 2.63, 10.5], [1.85, 5.25, 10.48], [0.0, 5.24, 13.18], [-1.85, 2.62, 13.18], [-0.0, 7.61, 15.99], [1.84, 4.94, 15.8], [0.02, 4.86, 18.54], [-1.82, 2.23, 18.78], [0.97, 6.14, 30.73], [-1.81, 2.21, 28.45], [0.97, 6.14, 26.03], [-1.81, 2.21, 23.62], [0.98, 6.1, 21.3], [-2.73, 8.76, 30.73], [-5.51, 4.83, 28.45], [-2.73, 8.76, 26.03], [-5.52, 4.83, 23.64], [-2.72, 8.77, 21.31], [-3.66, 3.52, 30.73], [-2.73, 4.83, 28.45], [-3.66, 3.52, 26.03], [-2.74, 4.82, 23.63], [-3.67, 3.5, 21.25], [-0.88, 3.52, 30.73], [0.05, 4.83, 28.45], [-0.88, 3.52, 26.03], [0.04, 4.83, 23.65], [-0.9, 3.56, 21.3], [0.05, 0.89, 30.73], [0.97, 2.21, 28.45], [0.05, 0.9, 26.03], [0.97, 2.2, 23.61], [0.05, 0.91, 21.25], [-4.59, 6.14, 30.73], [-3.66, 7.45, 28.45], [-4.59, 6.14, 26.03], [-3.66, 7.45, 23.63], [-4.61, 6.13, 21.31], [-1.81, 6.14, 30.73], [-0.88, 7.45, 28.45], [-1.81, 6.14, 26.03], [-0.89, 7.45, 23.61], [-1.83, 6.08, 21.25], [1.9, 3.52, 30.73], [2.83, 4.83, 28.45], [1.9, 3.52, 26.03], [2.83, 4.84, 23.63], [1.92, 3.58, 21.26]], "relaxed_positions_A": [[-3.72, 5.25, 7.77], [-1.86, 7.87, 7.67], [-3.71, 7.87, 10.5], [-1.86, 5.25, 10.48], [-3.71, 5.24, 13.18], [-1.85, 7.86, 13.18], [-3.73, 7.63, 15.86], [-1.82, 5.04, 15.73], [-3.54, 5.2, 18.47], [-1.53, 7.67, 18.62], [-0.01, 0.01, 7.77], [1.85, 2.63, 7.67], [-0.0, 2.63, 10.5], [-5.56, 5.25, 10.48], [0.0, 0.0, 13.18], [1.85, 2.62, 13.18], [-0.02, 2.38, 15.94], [-5.58, 5.0, 15.81], [-3.84, 9.83, 18.49], [-5.86, 7.34, 18.64], [-0.01, 5.25, 7.77], [-1.86, 2.63, 7.67], [-3.71, 2.63, 10.5], [1.85, 5.25, 10.48], [0.0, 5.24, 13.18], [-1.85, 2.62, 13.18], [0.03, 7.69, 15.93], [1.84, 4.98, 15.74], [0.02, 4.9, 18.46], [-1.83, 2.26, 18.62], [0.97, 6.16, 30.63], [-1.82, 2.23, 28.35], [0.97, 6.16, 25.93], [-1.82, 2.23, 23.53], [0.98, 6.12, 21.19], [-2.74, 8.78, 30.63], [-5.52, 4.85, 28.35], [-2.74, 8.78, 25.93], [-5.52, 4.85, 23.56], [-2.72, 8.8, 21.22], [-3.67, 3.54, 30.63], [-2.74, 4.85, 28.35], [-3.67, 3.54, 25.93], [-2.75, 4.85, 23.55], [-3.66, 3.53, 21.14], [-0.89, 3.54, 30.63], [0.04, 4.85, 28.35], [-0.89, 3.54, 25.93], [0.04, 4.85, 23.56], [-0.9, 3.59, 21.18], [0.04, 0.92, 30.63], [0.97, 2.23, 28.35], [0.04, 0.92, 25.93], [0.98, 2.22, 23.54], [0.03, 0.93, 21.16], [-4.59, 6.16, 30.63], [-3.67, 7.47, 28.35], [-4.6, 6.16, 25.93], [-3.67, 7.47, 23.56], [-4.63, 6.15, 21.21], [-1.81, 6.16, 30.63], [-0.89, 7.47, 28.35], [-1.82, 6.16, 25.93], [-0.9, 7.48, 23.54], [-1.83, 6.11, 21.15], [1.89, 3.54, 30.63], [2.82, 4.85, 28.35], [1.89, 3.54, 25.93], [2.83, 4.85, 23.55], [1.9, 3.6, 21.17]], "largest_force_eV_per_A": 0.022}, "run_times": ["structure search with the learned potential PET-MAD and D3 (70 atoms): 126 s on 16 vCPUs (AMD EPYC).", "r²SCAN+rVV10 relaxation of a slab in our DFT code, 3 runs (30 to 70 atoms): 92 to 271 s each on 16 vCPUs (AMD EPYC, Intel Xeon).", "r²SCAN+rVV10 single point of a slab in our DFT code, 3 runs (30 to 70 atoms): 32 to 213 s each on 16 vCPUs (AMD EPYC, Intel Xeon)."]}